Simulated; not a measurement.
{"formula": "CaBi2O(BO3)2", "space_group": "Pnma", "property": "orbital make-up of the electronic states", "method": {"name": "r²SCAN+rVV10, with Löwdin's projections of the states", "program": "our DFT code", "known_error": "In our tests on 61 crystals, our DFT code and VASP agreed within 0.05 eV on a centre and 1 point on a share nine times in ten, but another choice of orbitals often changes a share by 10 to 60% of itself, and typically moves a centre by 0.1 eV, or by 0.3 for an early metal's d and 0.7 for a metal's p."}, "notes": ["Our DFT code projects the states on free atoms' orbitals, made orthogonal by Löwdin's method, and our own script averages over energy, so counts and shares are approximate.", "A shell's centre is the mean energy of the middle 80% of its filled states, over all its element's atoms, and its marks are the means around their 10% and 90% points. Its count includes its share of the bonds, so a formally empty shell has one too.", "What a shell has below the lowest energy that is counted, as in the 2s bands of N, O and F, is left out, so its count can be short.", "Energies are from the valence-band top, and states are counted down to −12 eV, or −17 for Bi 6s. A shell may have gaps between its marks, so its centre is a mean and needn't be a level. Weight in a distant band can pull a mark far out, and the centre too.", "The shares of the highest filled and the lowest empty state are means over any states that are degenerate with them. Those within 0.3 eV can differ, since a flatter band nearby can outweigh that state.", "The rest of the states lies in shells that aren't named, such as most elements' outer s, or in no orbital, as between the atoms. Most metals' empty p shells aren't projected on, so their neighbours' counts and shares take in part of that weight.", "The empty d shell of Ca is projected on for the shares, and not for the counts.", "The d shell of Ca is wide enough to take in part of the neighbours' states, so its weight in the filled states can be too high.", "These states are calculated without spin–orbit coupling, which would split Bi 6p.", "The remaining notes are on the crystal's structure and ground state.", "Without spin–orbit coupling, a wide gap in r²SCAN+rVV10 of an oxide of Bi is typically within about 10% of the measured edge of absorption.", "With spin–orbit coupling a gap in r²SCAN+rVV10 is usually too narrow, so it needn't be nearer the real one than the gap without."], "caution": "The crystal's structure or ground state is in some doubt; see the notes after the results.", "structure": {"cell": {"a": 8.856, "b": 12.453, "c": 5.443}, "sites": [["Ca", "4c", 0.168, 0.25, 0.0462], ["Bi", "8d", 0.1711, 0.589, 0.0611], ["B", "8d", 0.017, 0.1191, 0.5106], ["O", "4c", 0.366, 0.25, 0.4682], ["O", "8d", 0.0933, 0.1094, 0.2952], ["O", "8d", 0.1028, 0.1212, 0.7259], ["O", "8d", 0.1366, 0.6219, 0.4636]], "relaxed_in": "r²SCAN+rVV10", "starting_structure": "a calculated one from the Materials Project"}, "values": {"filled_shells": {"Bi 6s": {"electrons_per_atom": 1.7, "centre_eV": -7.98, "lower_mark_eV": -9.9, "upper_mark_eV": -1.2}, "Bi 6p": {"electrons_per_atom": 1.4, "centre_eV": -3.29, "lower_mark_eV": -5.8, "upper_mark_eV": -1.0}, "B 2p": {"electrons_per_atom": 1.0, "centre_eV": -4.39, "lower_mark_eV": -5.7, "upper_mark_eV": -2.7}, "O 2p": {"electrons_per_atom": 5.0, "centre_eV": -2.67, "lower_mark_eV": -5.7, "upper_mark_eV": -0.8}}, "shares_within_0.3_eV_of_the_valence_band_top_percent": {"O 2p": 76, "Bi 6s": 13, "Bi 6p": 8, "the rest": 2}, "shares_within_0.3_eV_of_the_conduction_band_bottom_percent": {"Bi 6p": 69, "O 2p": 12, "Bi 6s": 4, "Ca 3d": 3, "B 2p": 1, "the rest": 11}, "shares_of_the_highest_filled_state_percent": {"O 2p": 72, "Bi 6s": 16, "Bi 6p": 10, "the rest": 1}, "shares_of_the_lowest_empty_state_percent": {"Bi 6p": 71, "O 2p": 9, "Bi 6s": 5, "Ca 3d": 4, "the rest": 12}}, "ground_state": {"method": "r²SCAN+rVV10", "program": "our DFT code", "energy_above_hull_meV_per_atom": 0, "magnetic_order": "none"}, "notes_on_the_results": {"notes": ["The remaining notes are on the crystal's structure and ground state.", "The ground state's band edges weren't searched for again with spin–orbit coupling, so its gap with that may be too wide."]}, "run_times": {"this_property": ["Our DFT code, r²SCAN+rVV10 single point with density of states, 2 runs (48 atoms, 45 k-points, 350-point k-mesh for the density of states): 93 s to 1.8 min each on 16 vCPUs (AMD EPYC).", "Of these, the runs added for the analysis of the shells (methods run: r²SCAN+rVV10) used 25 vCPU-minutes.", "Of these, the runs added for the analysis of the band edges (methods run: r²SCAN+rVV10) used 29 vCPU-minutes.", "A calculation may also rest on runs that weren't added for it."]}}